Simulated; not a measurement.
{"series": "A molecule breaks one of a surface atom's bonds (the etchant: HF; the proton's relay: none; the surface: Si(100)-(2×1), with one F on each dimer atom; the site: 1; the atom's end groups: F; the atom's bonds to the solid: 3; the reacting element: Ge; the kind of bond: one to the solid)", "what_changes": "the bond", "about": "These values are gathered from the members' own records, and the series may have further members that aren't given here. A pair of members is compared in the methods that have both. The methods disagree on it if two put it in opposite orders, each by more than any stated margin, and it's otherwise too close to tell if one is within that margin. Signs are counted likewise. A percentage is null where the mean size is within the margin. Agreement between methods doesn't show that they're right.", "quantities": [{"quantity": "the barrier from the lowest earlier minimum on the surface to the saddle, in eV", "methods_and_checks": [{"for": ["to *Si (a back bond)"], "about": "Plane-wave PAW DFT on slabs in the DFT code, with no zero-point terms. A learned potential proposed the structures, r²SCAN+rVV10 converged them, and any other method is a single point on those. Where 17 saddles from the same search were set against experiments, mostly for small molecules on silicon and metals, r²SCAN+rVV10's energy from the gas was off by 0.38 eV on average (70% of their mean size), and too low in 16. Against seven measured activation energies of eliminations from silanes, halodisilanes and germanes in the gas, r²SCAN+rVV10 with zero-point terms was off by 0.18 eV on average (8%), and missed our mark on the changes between like reactions (0.28 eV off, or about 100% of their mean size). On those molecules ωB97M-V (7%) and CCSD(T) (5%) met our marks. The highest step of one atom's removal didn't predict the measured activation energies of eight whole etches of Si and SiO₂, and missed our mark. Three of those, all by halogens or their atoms, had a stage for which no path to a stable product was found, and the other five were off by 0.8 eV on average (about 80%). RPBE has no dispersion term, so can put a state that dispersion binds, as it does a large adsorbed molecule, far too high. The methods' agreement is therefore also counted without it. A value “on a cluster” is a hybrid's on the slab, corrected to the named method on a cluster that is cut from it, and so isn't independent of that hybrid's."}, {"for": ["to *SiF (a dimer bond)"], "about": "Plane-wave PAW DFT on slabs in the DFT code, with no zero-point terms. A learned potential proposed the structures, r²SCAN+rVV10 converged them, and any other method is a single point on those. Where 17 saddles from the same search were set against experiments, mostly for small molecules on silicon and metals, r²SCAN+rVV10's energy from the gas was off by 0.38 eV on average (70% of their mean size), and too low in 16. Against seven measured activation energies of eliminations from silanes, halodisilanes and germanes in the gas, r²SCAN+rVV10 with zero-point terms was off by 0.18 eV on average (8%), and missed our mark on the changes between like reactions (0.28 eV off, or about 100% of their mean size). On those molecules ωB97M-V (7%) and CCSD(T) (5%) met our marks. The highest step of one atom's removal didn't predict the measured activation energies of eight whole etches of Si and SiO₂, and missed our mark. Three of those, all by halogens or their atoms, had a stage for which no path to a stable product was found, and the other five were off by 0.8 eV on average (about 80%). RPBE has no dispersion term, so can put a state that dispersion binds, as it does a large adsorbed molecule, far too high. The methods' agreement is therefore also counted without it."}], "members": [{"member": "to *Si (a back bond)", "r²SCAN+rVV10": 1.83, "CCSD(T) on a cluster": 2.2, "HSE06-D3(BJ)": 1.98, "rev-vdW-DF2": 1.76, "RPBE": 1.79, "ωB97M-V": 2.08}, {"member": "to *SiF (a dimer bond)", "r²SCAN+rVV10": 1.73, "HSE06-D3(BJ)": 1.77, "rev-vdW-DF2": 1.59, "RPBE": 1.62, "ωB97M-V": 1.9}], "agreement": {"margin": 0.03, "all methods but CCSD(T) on a cluster and RPBE": {"on_each_member's_sign": {"agree": 2, "disagree": 0}, "on_each_pair's_order": {"agree": 1, "disagree": 0}}, "all methods": {"on_each_member's_sign": {"agree": 2, "disagree": 0}, "on_each_pair's_order": {"agree": 1, "disagree": 0}}, "HSE06-D3(BJ) against r²SCAN+rVV10": {"on_each_member's_sign": {"agree": 2, "disagree": 0}, "on_each_pair's_order": {"agree": 1, "disagree": 0}, "mean_difference": 0.095, "mean_absolute_difference_as_percent_of_the_mean_size": 5.3, "mean_absolute_difference_in_changes_between_members_as_percent_of_their_mean_size": 110.0}, "rev-vdW-DF2 against r²SCAN+rVV10": {"on_each_member's_sign": {"agree": 2, "disagree": 0}, "on_each_pair's_order": {"agree": 1, "disagree": 0}, "mean_difference": -0.105, "mean_absolute_difference_as_percent_of_the_mean_size": 5.9, "mean_absolute_difference_in_changes_between_members_as_percent_of_their_mean_size": 70.0}, "ωB97M-V against r²SCAN+rVV10": {"on_each_member's_sign": {"agree": 2, "disagree": 0}, "on_each_pair's_order": {"agree": 1, "disagree": 0}, "mean_difference": 0.21, "mean_absolute_difference_as_percent_of_the_mean_size": 11.8, "mean_absolute_difference_in_changes_between_members_as_percent_of_their_mean_size": 80.0}, "RPBE against r²SCAN+rVV10": {"on_each_member's_sign": {"agree": 2, "disagree": 0}, "on_each_pair's_order": {"agree": 1, "disagree": 0}, "mean_difference": -0.075, "mean_absolute_difference_as_percent_of_the_mean_size": 4.2, "mean_absolute_difference_in_changes_between_members_as_percent_of_their_mean_size": 70.0}}}, {"quantity": "the largest rise on the whole way from the reactants to the products, any desorption included, in eV", "methods_and_checks": [{"for": ["to *Si (a back bond)"], "about": "Plane-wave PAW DFT on slabs in the DFT code, with no zero-point terms. A learned potential proposed the structures, r²SCAN+rVV10 converged them, and any other method is a single point on those. Where 17 saddles from the same search were set against experiments, mostly for small molecules on silicon and metals, r²SCAN+rVV10's energy from the gas was off by 0.38 eV on average (70% of their mean size), and too low in 16. Against seven measured activation energies of eliminations from silanes, halodisilanes and germanes in the gas, r²SCAN+rVV10 with zero-point terms was off by 0.18 eV on average (8%), and missed our mark on the changes between like reactions (0.28 eV off, or about 100% of their mean size). On those molecules ωB97M-V (7%) and CCSD(T) (5%) met our marks. The highest step of one atom's removal didn't predict the measured activation energies of eight whole etches of Si and SiO₂, and missed our mark. Three of those, all by halogens or their atoms, had a stage for which no path to a stable product was found, and the other five were off by 0.8 eV on average (about 80%). RPBE has no dispersion term, so can put a state that dispersion binds, as it does a large adsorbed molecule, far too high. The methods' agreement is therefore also counted without it. A value “on a cluster” is a hybrid's on the slab, corrected to the named method on a cluster that is cut from it, and so isn't independent of that hybrid's."}, {"for": ["to *SiF (a dimer bond)"], "about": "Plane-wave PAW DFT on slabs in the DFT code, with no zero-point terms. A learned potential proposed the structures, r²SCAN+rVV10 converged them, and any other method is a single point on those. Where 17 saddles from the same search were set against experiments, mostly for small molecules on silicon and metals, r²SCAN+rVV10's energy from the gas was off by 0.38 eV on average (70% of their mean size), and too low in 16. Against seven measured activation energies of eliminations from silanes, halodisilanes and germanes in the gas, r²SCAN+rVV10 with zero-point terms was off by 0.18 eV on average (8%), and missed our mark on the changes between like reactions (0.28 eV off, or about 100% of their mean size). On those molecules ωB97M-V (7%) and CCSD(T) (5%) met our marks. The highest step of one atom's removal didn't predict the measured activation energies of eight whole etches of Si and SiO₂, and missed our mark. Three of those, all by halogens or their atoms, had a stage for which no path to a stable product was found, and the other five were off by 0.8 eV on average (about 80%). RPBE has no dispersion term, so can put a state that dispersion binds, as it does a large adsorbed molecule, far too high. The methods' agreement is therefore also counted without it."}], "members": [{"member": "to *Si (a back bond)", "r²SCAN+rVV10": 1.83, "CCSD(T) on a cluster": 2.2, "HSE06-D3(BJ)": 1.98, "rev-vdW-DF2": 1.76, "RPBE": 1.79, "ωB97M-V": 2.08}, {"member": "to *SiF (a dimer bond)", "r²SCAN+rVV10": 1.73, "HSE06-D3(BJ)": 1.77, "rev-vdW-DF2": 1.59, "RPBE": 1.62, "ωB97M-V": 1.9}], "agreement": {"margin": 0.03, "all methods but CCSD(T) on a cluster and RPBE": {"on_each_member's_sign": {"agree": 2, "disagree": 0}, "on_each_pair's_order": {"agree": 1, "disagree": 0}}, "all methods": {"on_each_member's_sign": {"agree": 2, "disagree": 0}, "on_each_pair's_order": {"agree": 1, "disagree": 0}}, "HSE06-D3(BJ) against r²SCAN+rVV10": {"on_each_member's_sign": {"agree": 2, "disagree": 0}, "on_each_pair's_order": {"agree": 1, "disagree": 0}, "mean_difference": 0.095, "mean_absolute_difference_as_percent_of_the_mean_size": 5.3, "mean_absolute_difference_in_changes_between_members_as_percent_of_their_mean_size": 110.0}, "rev-vdW-DF2 against r²SCAN+rVV10": {"on_each_member's_sign": {"agree": 2, "disagree": 0}, "on_each_pair's_order": {"agree": 1, "disagree": 0}, "mean_difference": -0.105, "mean_absolute_difference_as_percent_of_the_mean_size": 5.9, "mean_absolute_difference_in_changes_between_members_as_percent_of_their_mean_size": 70.0}, "ωB97M-V against r²SCAN+rVV10": {"on_each_member's_sign": {"agree": 2, "disagree": 0}, "on_each_pair's_order": {"agree": 1, "disagree": 0}, "mean_difference": 0.21, "mean_absolute_difference_as_percent_of_the_mean_size": 11.8, "mean_absolute_difference_in_changes_between_members_as_percent_of_their_mean_size": 80.0}, "RPBE against r²SCAN+rVV10": {"on_each_member's_sign": {"agree": 2, "disagree": 0}, "on_each_pair's_order": {"agree": 1, "disagree": 0}, "mean_difference": -0.075, "mean_absolute_difference_as_percent_of_the_mean_size": 4.2, "mean_absolute_difference_in_changes_between_members_as_percent_of_their_mean_size": 70.0}}}, {"quantity": "the saddle's energy from the gas, in eV", "methods_and_checks": [{"for": ["to *Si (a back bond)"], "about": "Plane-wave PAW DFT on slabs in the DFT code, with no zero-point terms. A learned potential proposed the structures, r²SCAN+rVV10 converged them, and any other method is a single point on those. Where 17 saddles from the same search were set against experiments, mostly for small molecules on silicon and metals, r²SCAN+rVV10's energy from the gas was off by 0.38 eV on average (70% of their mean size), and too low in 16. Against seven measured activation energies of eliminations from silanes, halodisilanes and germanes in the gas, r²SCAN+rVV10 with zero-point terms was off by 0.18 eV on average (8%), and missed our mark on the changes between like reactions (0.28 eV off, or about 100% of their mean size). On those molecules ωB97M-V (7%) and CCSD(T) (5%) met our marks. The highest step of one atom's removal didn't predict the measured activation energies of eight whole etches of Si and SiO₂, and missed our mark. Three of those, all by halogens or their atoms, had a stage for which no path to a stable product was found, and the other five were off by 0.8 eV on average (about 80%). RPBE has no dispersion term, so can put a state that dispersion binds, as it does a large adsorbed molecule, far too high. The methods' agreement is therefore also counted without it. A value “on a cluster” is a hybrid's on the slab, corrected to the named method on a cluster that is cut from it, and so isn't independent of that hybrid's."}, {"for": ["to *SiF (a dimer bond)"], "about": "Plane-wave PAW DFT on slabs in the DFT code, with no zero-point terms. A learned potential proposed the structures, r²SCAN+rVV10 converged them, and any other method is a single point on those. Where 17 saddles from the same search were set against experiments, mostly for small molecules on silicon and metals, r²SCAN+rVV10's energy from the gas was off by 0.38 eV on average (70% of their mean size), and too low in 16. Against seven measured activation energies of eliminations from silanes, halodisilanes and germanes in the gas, r²SCAN+rVV10 with zero-point terms was off by 0.18 eV on average (8%), and missed our mark on the changes between like reactions (0.28 eV off, or about 100% of their mean size). On those molecules ωB97M-V (7%) and CCSD(T) (5%) met our marks. The highest step of one atom's removal didn't predict the measured activation energies of eight whole etches of Si and SiO₂, and missed our mark. Three of those, all by halogens or their atoms, had a stage for which no path to a stable product was found, and the other five were off by 0.8 eV on average (about 80%). RPBE has no dispersion term, so can put a state that dispersion binds, as it does a large adsorbed molecule, far too high. The methods' agreement is therefore also counted without it."}], "members": [{"member": "to *Si (a back bond)", "r²SCAN+rVV10": 1.25, "CCSD(T) on a cluster": 1.7, "HSE06-D3(BJ)": 1.52, "rev-vdW-DF2": 1.26, "RPBE": 1.66, "ωB97M-V": 1.52}, {"member": "to *SiF (a dimer bond)", "r²SCAN+rVV10": 1.15, "HSE06-D3(BJ)": 1.3, "rev-vdW-DF2": 1.09, "RPBE": 1.49, "ωB97M-V": 1.34}], "agreement": {"margin": 0.03, "all methods but CCSD(T) on a cluster and RPBE": {"on_each_member's_sign": {"agree": 2, "disagree": 0}, "on_each_pair's_order": {"agree": 1, "disagree": 0}}, "all methods": {"on_each_member's_sign": {"agree": 2, "disagree": 0}, "on_each_pair's_order": {"agree": 1, "disagree": 0}}, "HSE06-D3(BJ) against r²SCAN+rVV10": {"on_each_member's_sign": {"agree": 2, "disagree": 0}, "on_each_pair's_order": {"agree": 1, "disagree": 0}, "mean_difference": 0.21, "mean_absolute_difference_as_percent_of_the_mean_size": 17.5, "mean_absolute_difference_in_changes_between_members_as_percent_of_their_mean_size": 120.0}, "rev-vdW-DF2 against r²SCAN+rVV10": {"on_each_member's_sign": {"agree": 2, "disagree": 0}, "on_each_pair's_order": {"agree": 1, "disagree": 0}, "mean_difference": -0.025, "mean_absolute_difference_as_percent_of_the_mean_size": 2.9, "mean_absolute_difference_in_changes_between_members_as_percent_of_their_mean_size": 70.0}, "ωB97M-V against r²SCAN+rVV10": {"on_each_member's_sign": {"agree": 2, "disagree": 0}, "on_each_pair's_order": {"agree": 1, "disagree": 0}, "mean_difference": 0.23, "mean_absolute_difference_as_percent_of_the_mean_size": 19.2, "mean_absolute_difference_in_changes_between_members_as_percent_of_their_mean_size": 80.0}, "RPBE against r²SCAN+rVV10": {"on_each_member's_sign": {"agree": 2, "disagree": 0}, "on_each_pair's_order": {"agree": 1, "disagree": 0}, "mean_difference": 0.375, "mean_absolute_difference_as_percent_of_the_mean_size": 31.2, "mean_absolute_difference_in_changes_between_members_as_percent_of_their_mean_size": 70.0}}}, {"quantity": "the adsorption energy, in eV", "methods_and_checks": [{"for": ["to *Si (a back bond)"], "about": "Plane-wave PAW DFT on slabs in the DFT code, with no zero-point terms. A learned potential proposed the structures, r²SCAN+rVV10 converged them, and any other method is a single point on those. Where 17 saddles from the same search were set against experiments, mostly for small molecules on silicon and metals, r²SCAN+rVV10's energy from the gas was off by 0.38 eV on average (70% of their mean size), and too low in 16. Against seven measured activation energies of eliminations from silanes, halodisilanes and germanes in the gas, r²SCAN+rVV10 with zero-point terms was off by 0.18 eV on average (8%), and missed our mark on the changes between like reactions (0.28 eV off, or about 100% of their mean size). On those molecules ωB97M-V (7%) and CCSD(T) (5%) met our marks. The highest step of one atom's removal didn't predict the measured activation energies of eight whole etches of Si and SiO₂, and missed our mark. Three of those, all by halogens or their atoms, had a stage for which no path to a stable product was found, and the other five were off by 0.8 eV on average (about 80%). RPBE has no dispersion term, so can put a state that dispersion binds, as it does a large adsorbed molecule, far too high. The methods' agreement is therefore also counted without it. A value “on a cluster” is a hybrid's on the slab, corrected to the named method on a cluster that is cut from it, and so isn't independent of that hybrid's."}, {"for": ["to *SiF (a dimer bond)"], "about": "Plane-wave PAW DFT on slabs in the DFT code, with no zero-point terms. A learned potential proposed the structures, r²SCAN+rVV10 converged them, and any other method is a single point on those. Where 17 saddles from the same search were set against experiments, mostly for small molecules on silicon and metals, r²SCAN+rVV10's energy from the gas was off by 0.38 eV on average (70% of their mean size), and too low in 16. Against seven measured activation energies of eliminations from silanes, halodisilanes and germanes in the gas, r²SCAN+rVV10 with zero-point terms was off by 0.18 eV on average (8%), and missed our mark on the changes between like reactions (0.28 eV off, or about 100% of their mean size). On those molecules ωB97M-V (7%) and CCSD(T) (5%) met our marks. The highest step of one atom's removal didn't predict the measured activation energies of eight whole etches of Si and SiO₂, and missed our mark. Three of those, all by halogens or their atoms, had a stage for which no path to a stable product was found, and the other five were off by 0.8 eV on average (about 80%). RPBE has no dispersion term, so can put a state that dispersion binds, as it does a large adsorbed molecule, far too high. The methods' agreement is therefore also counted without it."}], "members": [{"member": "to *Si (a back bond)", "r²SCAN+rVV10": -0.58, "CCSD(T) on a cluster": -0.5, "HSE06-D3(BJ)": -0.46, "rev-vdW-DF2": -0.5, "RPBE": -0.13, "ωB97M-V": -0.56}, {"member": "to *SiF (a dimer bond)", "r²SCAN+rVV10": -0.58, "HSE06-D3(BJ)": -0.46, "rev-vdW-DF2": -0.5, "RPBE": -0.13, "ωB97M-V": -0.56}], "agreement": {"margin": 0.03, "all methods but CCSD(T) on a cluster and RPBE": {"on_each_member's_sign": {"agree": 2, "disagree": 0}, "on_each_pair's_order": {"agree": 0, "disagree": 0, "too_close_to_tell": 1}}, "all methods": {"on_each_member's_sign": {"agree": 2, "disagree": 0}, "on_each_pair's_order": {"agree": 0, "disagree": 0, "too_close_to_tell": 1}}, "HSE06-D3(BJ) against r²SCAN+rVV10": {"on_each_member's_sign": {"agree": 2, "disagree": 0}, "on_each_pair's_order": {"agree": 0, "disagree": 0, "too_close_to_tell": 1}, "mean_difference": 0.12, "mean_absolute_difference_as_percent_of_the_mean_size": 20.7, "mean_absolute_difference_in_changes_between_members_as_percent_of_their_mean_size": null}, "rev-vdW-DF2 against r²SCAN+rVV10": {"on_each_member's_sign": {"agree": 2, "disagree": 0}, "on_each_pair's_order": {"agree": 0, "disagree": 0, "too_close_to_tell": 1}, "mean_difference": 0.08, "mean_absolute_difference_as_percent_of_the_mean_size": 13.8, "mean_absolute_difference_in_changes_between_members_as_percent_of_their_mean_size": null}, "ωB97M-V against r²SCAN+rVV10": {"on_each_member's_sign": {"agree": 2, "disagree": 0}, "on_each_pair's_order": {"agree": 0, "disagree": 0, "too_close_to_tell": 1}, "mean_difference": 0.02, "mean_absolute_difference_as_percent_of_the_mean_size": 3.4, "mean_absolute_difference_in_changes_between_members_as_percent_of_their_mean_size": null}, "RPBE against r²SCAN+rVV10": {"on_each_member's_sign": {"agree": 2, "disagree": 0}, "on_each_pair's_order": {"agree": 0, "disagree": 0, "too_close_to_tell": 1}, "mean_difference": 0.45, "mean_absolute_difference_as_percent_of_the_mean_size": 77.6, "mean_absolute_difference_in_changes_between_members_as_percent_of_their_mean_size": null}}}, {"quantity": "the reaction energy, in eV", "methods_and_checks": [{"for": ["to *Si (a back bond)"], "about": "Plane-wave PAW DFT on slabs in the DFT code, with no zero-point terms. A learned potential proposed the structures, r²SCAN+rVV10 converged them, and any other method is a single point on those. Where 17 saddles from the same search were set against experiments, mostly for small molecules on silicon and metals, r²SCAN+rVV10's energy from the gas was off by 0.38 eV on average (70% of their mean size), and too low in 16. Against seven measured activation energies of eliminations from silanes, halodisilanes and germanes in the gas, r²SCAN+rVV10 with zero-point terms was off by 0.18 eV on average (8%), and missed our mark on the changes between like reactions (0.28 eV off, or about 100% of their mean size). On those molecules ωB97M-V (7%) and CCSD(T) (5%) met our marks. The highest step of one atom's removal didn't predict the measured activation energies of eight whole etches of Si and SiO₂, and missed our mark. Three of those, all by halogens or their atoms, had a stage for which no path to a stable product was found, and the other five were off by 0.8 eV on average (about 80%). RPBE has no dispersion term, so can put a state that dispersion binds, as it does a large adsorbed molecule, far too high. The methods' agreement is therefore also counted without it. A value “on a cluster” is a hybrid's on the slab, corrected to the named method on a cluster that is cut from it, and so isn't independent of that hybrid's."}, {"for": ["to *SiF (a dimer bond)"], "about": "Plane-wave PAW DFT on slabs in the DFT code, with no zero-point terms. A learned potential proposed the structures, r²SCAN+rVV10 converged them, and any other method is a single point on those. Where 17 saddles from the same search were set against experiments, mostly for small molecules on silicon and metals, r²SCAN+rVV10's energy from the gas was off by 0.38 eV on average (70% of their mean size), and too low in 16. Against seven measured activation energies of eliminations from silanes, halodisilanes and germanes in the gas, r²SCAN+rVV10 with zero-point terms was off by 0.18 eV on average (8%), and missed our mark on the changes between like reactions (0.28 eV off, or about 100% of their mean size). On those molecules ωB97M-V (7%) and CCSD(T) (5%) met our marks. The highest step of one atom's removal didn't predict the measured activation energies of eight whole etches of Si and SiO₂, and missed our mark. Three of those, all by halogens or their atoms, had a stage for which no path to a stable product was found, and the other five were off by 0.8 eV on average (about 80%). RPBE has no dispersion term, so can put a state that dispersion binds, as it does a large adsorbed molecule, far too high. The methods' agreement is therefore also counted without it."}], "members": [{"member": "to *Si (a back bond)", "r²SCAN+rVV10": -0.01, "CCSD(T) on a cluster": 0.18, "HSE06-D3(BJ)": 0.27, "rev-vdW-DF2": 0.11, "RPBE": 0.51, "ωB97M-V": 0.04}, {"member": "to *SiF (a dimer bond)", "r²SCAN+rVV10": -0.81, "HSE06-D3(BJ)": -0.54, "rev-vdW-DF2": -0.63, "RPBE": -0.11, "ωB97M-V": -0.82}], "agreement": {"margin": 0.03, "all methods but CCSD(T) on a cluster and RPBE": {"on_each_member's_sign": {"agree": 1, "disagree": 0, "too_close_to_tell": 1}, "on_each_pair's_order": {"agree": 1, "disagree": 0}}, "all methods": {"on_each_member's_sign": {"agree": 1, "disagree": 0, "too_close_to_tell": 1}, "on_each_pair's_order": {"agree": 1, "disagree": 0}}, "HSE06-D3(BJ) against r²SCAN+rVV10": {"on_each_member's_sign": {"agree": 1, "disagree": 0, "too_close_to_tell": 1}, "on_each_pair's_order": {"agree": 1, "disagree": 0}, "mean_difference": 0.275, "mean_absolute_difference_as_percent_of_the_mean_size": 67.1, "mean_absolute_difference_in_changes_between_members_as_percent_of_their_mean_size": 1.3}, "rev-vdW-DF2 against r²SCAN+rVV10": {"on_each_member's_sign": {"agree": 1, "disagree": 0, "too_close_to_tell": 1}, "on_each_pair's_order": {"agree": 1, "disagree": 0}, "mean_difference": 0.15, "mean_absolute_difference_as_percent_of_the_mean_size": 36.6, "mean_absolute_difference_in_changes_between_members_as_percent_of_their_mean_size": 7.5}, "ωB97M-V against r²SCAN+rVV10": {"on_each_member's_sign": {"agree": 1, "disagree": 0, "too_close_to_tell": 1}, "on_each_pair's_order": {"agree": 1, "disagree": 0}, "mean_difference": 0.02, "mean_absolute_difference_as_percent_of_the_mean_size": 7.3, "mean_absolute_difference_in_changes_between_members_as_percent_of_their_mean_size": 7.5}, "RPBE against r²SCAN+rVV10": {"on_each_member's_sign": {"agree": 1, "disagree": 0, "too_close_to_tell": 1}, "on_each_pair's_order": {"agree": 1, "disagree": 0}, "mean_difference": 0.61, "mean_absolute_difference_as_percent_of_the_mean_size": 148.8, "mean_absolute_difference_in_changes_between_members_as_percent_of_their_mean_size": 22.5}}}]}